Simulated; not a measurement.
{"formula": "TlBa2ReN4", "space_group": "P2_1/m", "property": "refractive index and optical absorption", "method": {"name": "r²SCAN by independent particles, moved to HSE06's gap, without excitons, local fields, phonons or spin–orbit coupling", "program": "dft", "known_error": "In our tests on 54 crystals with direct gaps over 1.2 eV, it missed the refractive index measured below the gap by 3% on average, while Abbe numbers were about a quarter too high, and absorption near the edge was often only half the measured."}, "notes": ["If p, d or f levels of Tl and Re form a band edge, spin–orbit coupling mixes them, which can brighten a weak or forbidden transition, though not one that parity forbids.", "The onsets share the error of HSE06's gap. In our tests on 150 semiconductors to which it gave 1 to 4 eV, HSE06 missed the measured gap by 0.3 eV on average, and was up to about 1 eV too narrow in ionic ones.", "Coordinates of k are in the reciprocal axes of the conventional cell.", "The remaining notes are on the crystal's structure and ground state.", "The gap in r²SCAN is typically 20 to 30% too narrow, by our tests."], "caution": "Some of these results are doubtful; see the notes after them.", "structure": {"cell": {"a": 6.206, "b": 6.122, "c": 8.515, "beta": 96.51}, "sites": [["Tl", "2e", 0.2436, 0.25, 0.2205], ["Ba", "2e", 0.7281, 0.25, 0.0087], ["Ba", "2e", 0.7466, 0.25, 0.5118], ["Re", "2e", 0.2741, 0.25, 0.7124], ["N", "2e", 0.0274, 0.25, 0.8027], ["N", "2e", 0.1959, 0.25, 0.4994], ["N", "4f", 0.4387, 0.0097, 0.7682]], "relaxed_in": "r²SCAN", "starting_structure": "a calculated one from the Open Quantum Materials Database"}, "values": {"refractive_index_at_long_wavelengths": 2.52, "electronic_permittivity": 6.37, "refractive_index_at_589_nm": 2.72, "refractive_index_at_589_nm_by_polarisation": {"at 21° from c": 2.67, "along b": 2.74, "at 15° from a": 2.75}, "birefringence_at_long_wavelengths": 0.054, "birefringence_at_589_nm": 0.076, "abbe_number": 8.9, "onset_of_direct_absorption_at_1_per_μm_eV": 3.13, "onset_above_band_gap_eV": 0.39, "onset_of_direct_absorption_at_10_per_μm_eV": 3.18, "direct_absorption_at_589_nm_per_μm": 0, "efficiency_of_an_ideal_solar_cell_0.5_μm_thick_by_direct_absorption_percent": 2.7}, "ground_state": {"method": "r²SCAN", "program": "dft", "energy_above_hull_meV_per_atom": 0, "magnetic_order": "none"}, "notes_on_the_results": {"notes": ["Every transition is moved up by 0.56 eV, which makes the least direct gap 3.13 eV, as in HSE06. The band gap in HSE06 is 2.74 eV, and without phonons nothing is absorbed between the two.", "The transition across r²SCAN's least direct gap, at the zone-boundary point k = (0, 0, 0.5), is forbidden or nearly so: its Kane energy 2|p|²/m is under 0.01 eV. The first transition at that point whose mean Kane energy is 1 eV or more lies 0.85 eV higher. But absorption is strong just above that gap, so the transition across the least direct gap doesn't describe the edge.", "The polarisations' onsets lie close together: their spread, from where one reaches 1 per μm to where all do, is 0.08 eV.", "Up to 10 eV, the mean ε₂, smoothed by 0.1 eV, has peaks of 7.4 at 4.3 eV and 7.1 at 7.2 eV.", "Sunlight (AM1.5G) offers 3.6 mA/cm² above the band gap of 2.74 eV, of which a film 500 nm thick on a mirror, with no reflection at its front, absorbs 1.2 by direct transitions. With only the radiative loss of a perfect absorber with that gap, a film's efficiency would be 2.7%. With so indirect a gap a real film also absorbs with a phonon's help, as silicon does, and could be far more efficient.", "Spin–orbit coupling, which is left out, narrows the least direct gap by 0.16 eV, and may move the onsets by as much."]}, "run_times": {"this_property": ["HSE06 single point with band energies (16 atoms, 36 k-points, bands at 10 k-points): 21 s on 16 vCPUs (AMD EPYC).", "r²SCAN single point with independent-particle optics (16 atoms, 60 k-points, 30-point k-mesh for the optics, 160 bands, k·p interpolation between the k-points): 1.8 min on 4 vCPUs (Intel Xeon).", "r²SCAN single point with independent-particle optics (16 atoms, 60 k-points, 1 k-point for the optics, 60 empty bands): 43 s on 4 vCPUs (Intel Xeon).", "Together these used 16 vCPU-minutes."]}}